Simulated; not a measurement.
{"formula": "SrTiIr2Al", "space_group": "I-4m2", "property": "Mössbauer parameters", "of": {"nucleus": "193Ir"}, "method": {"name": "r²SCAN", "program": "dft", "known_error": "These runs use's own PAW data, which differ from the ground state's."}, "notes": ["Spin–orbit coupling is left out, which can move the gradients at and beside Ir. In our tests it moved some heavy elements' by next to nothing, and Bi's in Bi₂Se₃ by over half.", "Where the asymmetry is near 1, the signs and Vzz's axis say little."], "values": {"sites": {"Ir": {"isomer_shift_mm_per_s": 2.23, "quadrupole_splitting_mm_per_s": -3.64, "Vzz_1e21_V_per_m2": -20.9, "asymmetry": 0.9, "Vzz_axis": "along c (towards a neighbouring Ir)"}}}, "structure": {"cell": {"a": 4.184, "c": 11.112}, "sites": [["Sr", "2a", 0, 0, 0], ["Ti", "2c", 0, 0.5, 0.25], ["Ir", "4e", 0, 0, 0.381], ["Al", "2d", 0, 0.5, 0.75]], "relaxed_in": "r²SCAN", "starting_structure": "a calculated one from the Alexandria database"}, "ground_state": {"method": "r²SCAN", "program": "dft", "energy_above_hull_meV_per_atom": 85, "magnetic_order": "none"}, "notes_on_the_results": {"notes": ["The parameters are for atoms at rest. Velocities are for the γ ray of 73 keV. The splitting has the sign of eQVzz, for the ground level's tabulated quadrupole moment Q of +751 mb (Stone, IAEA, INDC(NDS)-0833, 2021).", "By Löwdin's projections in the DFT code, Ir's d orbitals hold 8.15 electrons, and dxy + dx²−y² − (dxz + dyz)/2 − dz² is +0.16, with z along the axis of Vzz. These counts move charge from anions to cations, so they compare only between sites with like neighbours, and to about 0.03 electron. A positive imbalance makes Vzz more positive, but uneven p orbitals, which aren't counted, often outweigh it.", "The isomer shift is against Ir metal, from the density at the nucleus by a straight line that is fitted to the measured shifts of 7 sites. So few sites make the known error itself unsure, and five of them are complex ions, which we calculated in salts of our own choice."]}, "run_times": {"this_property": ["r²SCAN single point with electric field gradients (5 atoms, 4,000 k-points): 1.8 min on 4 vCPUs (Intel Xeon).", "r²SCAN single point with electric field gradients on a coarser k-mesh as a check (5 atoms, 1,944 k-points): 20 s on 4 vCPUs (Intel Xeon).", "r²SCAN single point (5 atoms, 864 k-points): 16 s on 4 vCPUs (AMD EPYC).", "Together these used 9.5 vCPU-minutes."]}}